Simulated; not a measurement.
{"formula": "La3SbO7", "space_group": "Cmcm", "property": "orbital make-up of the electronic states", "method": {"name": "r²SCAN, with Löwdin's projections of the states", "program": "our DFT code", "known_error": "In our tests on 61 crystals, our DFT code and VASP agreed within 0.05 eV on a centre and 1 point on a share nine times in ten, but another choice of orbitals often changes a share by 10 to 60% of itself, and typically moves a centre by 0.1 eV, or by 0.3 for an early metal's d and 0.7 for a metal's p."}, "notes": ["Our DFT code projects the states on free atoms' orbitals, made orthogonal by Löwdin's method, and our own script averages over energy, so counts and shares are approximate.", "A shell's centre is the mean energy of the middle 80% of its filled states, over all its element's atoms, and its marks are the means around their 10% and 90% points. Its count includes its share of the bonds, so a formally empty shell has one too.", "What a shell has below the lowest energy that is counted, as in the 2s bands of N, O and F, is left out, so its count can be short.", "Energies are from the valence-band top, and states are counted down to −12 eV, or −17 for Sb 5s. A shell may have gaps between its marks, so its centre is a mean and needn't be a level. Weight in a distant band can pull a mark far out, and the centre too.", "The shares of the highest filled and the lowest empty state are means over any states that are degenerate with them. Those within 0.3 eV can differ, since a flatter band nearby can outweigh that state.", "The rest of the states lies in shells that aren't named, such as most elements' outer s, or in no orbital, as between the atoms. Most metals' empty p shells aren't projected on, so their neighbours' counts and shares take in part of that weight.", "The d shell of La is wide enough to take in part of the neighbours' states, so its weight in the filled states can be too high.", "The f shell of La is empty in the free atom, so its count is mixed in from other states, and its weight in the filled states depends much on the projection.", "r²SCAN puts the empty f levels of La too low, so their share of the lowest empty states can be too high.", "These states are calculated without spin–orbit coupling, which would split Sb 5p.", "The remaining notes are on the crystal's structure and ground state.", "The gap in r²SCAN is typically 20 to 30% too narrow, by our tests."], "caution": "The crystal's structure or ground state is in some doubt; see the notes after the results.", "structure": {"cell": {"a": 11.181, "b": 7.618, "c": 7.765}, "sites": [["La", "4a", 0, 0, 0], ["La", "8g", 0.2275, 0.2968, 0.25], ["Sb", "4b", 0, 0.5, 0], ["O", "4c", 0, 0.4242, 0.25], ["O", "8g", 0.1305, 0.0236, 0.25], ["O", "16h", 0.1243, 0.3167, 0.5345]], "relaxed_in": "r²SCAN", "starting_structure": "a calculated one from the Materials Project"}, "values": {"filled_shells": {"La 5d": {"electrons_per_atom": 1.1, "centre_eV": -2.03, "lower_mark_eV": -3.6, "upper_mark_eV": -0.9}, "La 4f": {"electrons_per_atom": 0.2, "centre_eV": -1.06, "lower_mark_eV": -2.6, "upper_mark_eV": -0.4}, "Sb 5s": {"electrons_per_atom": 0.7, "centre_eV": -7.56, "lower_mark_eV": -9.4, "upper_mark_eV": -5.4}, "Sb 5p": {"electrons_per_atom": 1.1, "centre_eV": -4.15, "lower_mark_eV": -5.9, "upper_mark_eV": -2.9}, "O 2p": {"electrons_per_atom": 4.9, "centre_eV": -1.65, "lower_mark_eV": -3.9, "upper_mark_eV": -0.5}}, "shares_within_0.3_eV_of_the_valence_band_top_percent": {"O 2p": 90, "La 4f": 4, "La 5d": 2, "the rest": 4}, "shares_within_0.3_eV_of_the_conduction_band_bottom_percent": {"Sb 5s": 28, "O 2p": 24, "La 5d": 17, "La 4f": 7, "the rest": 24}, "shares_of_the_highest_filled_state_percent": {"O 2p": 91, "La 4f": 4, "the rest": 5}, "shares_of_the_lowest_empty_state_percent": {"Sb 5s": 27, "O 2p": 22, "La 5d": 15, "La 4f": 6, "the rest": 30}}, "ground_state": {"method": "r²SCAN", "program": "our DFT code", "energy_above_hull_meV_per_atom": 0, "magnetic_order": "none"}, "notes_on_the_results": {"notes": ["The remaining notes are on the crystal's structure and ground state.", "Learned potentials relaxed some other structures of this formula and put them higher, and DFT didn't calculate them, so one may still be lower."]}, "run_times": {"this_property": ["Our DFT code, r²SCAN single point with density of states (22 atoms, 4×4×4 k-mesh, 567-point k-mesh for the density of states): 61 s on 16 vCPUs (AMD EPYC)."]}}